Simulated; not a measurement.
{"series": "A radical breaks one of a surface atom's bonds (the etchant: Cl; the surface: Si(100)-(2×1), with one Cl on each dimer atom; the site: 1; the bond: to *SiCl (a dimer bond); the atom's end groups: Cl; the atom's bonds to the solid: 3; the atom that the radical attacks: the reacting one)", "what_changes": "the dopant", "about": "These values are gathered from the members' own records, and the series may have further members that aren't given here. A pair of members is compared in the methods that have both. The methods disagree on it if two put it in opposite orders, each by more than any stated margin, and it's otherwise too close to tell if one is within that margin. Signs are counted likewise. A percentage is null where the mean size is within the margin. Agreement between methods doesn't show that they're right.", "quantities": [{"quantity": "the reaction energy, in eV", "methods_and_checks": [{"for": ["P"], "about": "Plane-wave PAW DFT on slabs in the DFT code, with no zero-point terms. A learned potential proposed the structures, r²SCAN+rVV10 converged them, and any other method is a single point on those. For five abstractions of H from silanes and germane by H or Br atoms in the gas, whose measured activation energies are 0.03 to 0.22 eV, r²SCAN+rVV10 and HSE06-D3(BJ) gave no barrier, and CCSD(T) on r²SCAN+rVV10's paths was 67% too low, so all missed our mark. The highest step of one atom's removal didn't predict the measured activation energies of eight whole etches of Si and SiO₂, and missed our mark. Three of those, all by halogens or their atoms, had a stage for which no path to a stable product was found, and the other five were off by 0.8 eV on average (about 80%). RPBE has no dispersion term, so can put a state that dispersion binds, as it does a large adsorbed molecule, far too high. The methods' agreement is therefore also counted without it. One dopant atom in so small a slab is very heavy doping (about 2% of its Si atoms), with no depletion layer. Where its carrier leaves the band for the reacting site, the k-mesh is coarse: in the DFT code a finer one lowered two such barriers on B-doped Si by 0.09 eV (6%)."}, {"for": ["none"], "about": "Plane-wave PAW DFT on slabs in the DFT code, with no zero-point terms. A learned potential proposed the structures, r²SCAN+rVV10 converged them, and any other method is a single point on those. For five abstractions of H from silanes and germane by H or Br atoms in the gas, whose measured activation energies are 0.03 to 0.22 eV, r²SCAN+rVV10 and HSE06-D3(BJ) gave no barrier, and CCSD(T) on r²SCAN+rVV10's paths was 67% too low, so all missed our mark. The highest step of one atom's removal didn't predict the measured activation energies of eight whole etches of Si and SiO₂, and missed our mark. Three of those, all by halogens or their atoms, had a stage for which no path to a stable product was found, and the other five were off by 0.8 eV on average (about 80%). RPBE has no dispersion term, so can put a state that dispersion binds, as it does a large adsorbed molecule, far too high. The methods' agreement is therefore also counted without it. A value “on a cluster” is a hybrid's on the slab, corrected to the named method on a cluster that is cut from it, and so isn't independent of that hybrid's. One dopant atom in so small a slab is very heavy doping (about 2% of its Si atoms), with no depletion layer. Where its carrier leaves the band for the reacting site, the k-mesh is coarse: in the DFT code a finer one lowered two such barriers on B-doped Si by 0.09 eV (6%)."}], "members": [{"member": "P", "note": "Its own record lists a doubt. A search for the etchant's first reaction there has a record of its own. It ends as Si49–Cl81–Si52, with the radical bridging the two atoms whose bond has parted.", "r²SCAN+rVV10": -1.29, "HSE06-D3(BJ)": -1.17, "rev-vdW-DF2": -1.33, "RPBE": -0.4}, {"member": "none", "note": "Its own record lists a doubt.", "r²SCAN+rVV10": -1.6, "CCSD(T) on a cluster": -1.4, "HSE06-D3(BJ)": -1.6, "rev-vdW-DF2": -1.57, "RPBE": -0.74, "ωB97M-V on a cluster": -1.57}], "agreement": {"margin": 0.03, "all methods but RPBE and CCSD(T) on a cluster and ωB97M-V on a cluster": {"on_each_member's_sign": {"agree": 2, "disagree": 0}, "on_each_pair's_order": {"agree": 1, "disagree": 0}}, "all methods": {"on_each_member's_sign": {"agree": 2, "disagree": 0}, "on_each_pair's_order": {"agree": 1, "disagree": 0}}, "HSE06-D3(BJ) against r²SCAN+rVV10": {"on_each_member's_sign": {"agree": 2, "disagree": 0}, "on_each_pair's_order": {"agree": 1, "disagree": 0}, "mean_difference": 0.06, "mean_absolute_difference_as_percent_of_the_mean_size": 4.2, "mean_absolute_difference_in_changes_between_members_as_percent_of_their_mean_size": 38.7}, "rev-vdW-DF2 against r²SCAN+rVV10": {"on_each_member's_sign": {"agree": 2, "disagree": 0}, "on_each_pair's_order": {"agree": 1, "disagree": 0}, "mean_difference": -0.005, "mean_absolute_difference_as_percent_of_the_mean_size": 2.4, "mean_absolute_difference_in_changes_between_members_as_percent_of_their_mean_size": 22.6}, "RPBE against r²SCAN+rVV10": {"on_each_member's_sign": {"agree": 2, "disagree": 0}, "on_each_pair's_order": {"agree": 1, "disagree": 0}, "mean_difference": 0.875, "mean_absolute_difference_as_percent_of_the_mean_size": 60.6, "mean_absolute_difference_in_changes_between_members_as_percent_of_their_mean_size": 9.7}}}]}